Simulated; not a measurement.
{"formula": "In3GaO6", "space_group": "Ia-3", "property": "point defect", "of": {"defect": "interstitial O"}, "method": {"name": "HSE06 supercell at one k-point, with the atoms held where r²SCAN left them after a search in PBEsol, and corrected for its size", "program": "VASP 6.6.1, with our DFT code for the band gap and the permittivities, and pydefect 0.10.1 for the correction", "known_error": "This sort of defect wasn't checked systematically, but donors' levels deeper than 0.1 eV were 0.3 eV from measured ones on average, and anion vacancies' 0.5 eV."}, "notes": ["Each charge's spin was chosen in PBEsol, at a k-point that splits degenerate levels, so a higher one may be the true one. Only its likeliest places were calculated, so a lower one may have been missed. Only the nearest neighbours are listed, so longer bonds may be left out.", "The remaining notes are on the crystal's structure and ground state.", "The gap of an oxide of Zn, Cd, In or tetravalent Sn in r²SCAN is often half the real one."], "caution": "Some of these results are doubtful; see the notes after them.", "values": {"host_band_gap_eV": 2.75, "stable_charges": [1, 0, -2], "transition_levels": [{"charges": "+1/0", "above_valence_band_eV": 0.73, "below_conduction_band_eV": 2.02}, {"charges": "0/-2", "above_valence_band_eV": 2.12, "below_conduction_band_eV": 0.62}]}, "structure": {"cell": {"a": 9.935}, "sites": [["In", "24d", 0.2864, 0, 0.25], ["Ga", "8a", 0, 0, 0], ["O", "48e", 0.0868, 0.1331, 0.6291]], "relaxed_in": "r²SCAN", "starting_structure": "an ordered model of a disordered alloy, made by putting other elements into a structure from the Materials Project or the Crystallography Open Database and relaxing it with the learned potential PET-OMat"}, "ground_state": {"method": "r²SCAN", "program": "our DFT code", "energy_above_hull_meV_per_atom": 39, "magnetic_order": "none"}, "notes_on_the_results": {"notes": ["Charges from +2 to −2 were calculated, in a supercell of 80 atoms whose images lie 9.9 Å apart. There, at one mean-value k-point, away from Γ, VASP relaxed 19 defect structures with PBEsol, and then, with r²SCAN, the best at each charge that the defect held. A relaxation stops, often at its first step in the second functional, once it is predicted to gain under 4 meV more in the first or 8 meV in the second, and that gain is counted. One that runs out of steps may have up to 50 meV left. The size correction (after Kumagai and Oba) uses a static permittivity of 11.2.", "VASP then ran HSE06 on four of the defect's structures and on the perfect cell, with the atoms held. Those are the states that were stable in r²SCAN or might become so, and the hybrid hasn't tested any other charge. The valence-band top is the perfect cell's highest level, moved by r²SCAN's step from its k-point to the true top, and the gap of 2.7 eV is HSE06's by our DFT code.", "As the Fermi level rises through the gap, the defect's charge goes from +1 to 0, then −2. (+1/0) lies 0.73 eV above the valence-band top and 2.02 eV below the conduction-band bottom. (0/−2) lies 2.12 eV above the valence-band top and 0.62 eV below the conduction-band bottom. It takes more than one electron at once (negative U), and there the charge −1 lies 0.33 eV higher.", "Counting from the valence-band top, the study from r²SCAN's energies, in the same gap, has (+1/0) at 0.92 eV; (0/−2) at 1.99 eV.", "At a charge of −2, it has 6 In at 2.37 Å and 6 O at 2.55 Å. At a charge of 0, it has 1 O at 1.53 Å. At a charge of +1, with one unpaired electron and 52% of the atoms' spin on one O, it has 1 O at 1.42 Å.", "At a charge of +1, HSE06 leaves a force of 2.8 eV/Å, net of any in the perfect cell, on an atom, so that state might gain up to some tenths of an eV by relaxing.", "HSE06 often makes so wide a gap too narrow, by a few tenths of an eV or, in the widest, by over 2 eV, so levels may lie further from one edge or both than is given, and one just inside the true gap may be missed.", "The remaining notes are on the crystal's structure and ground state.", "Another structure of this formula, one from Alexandria in space group R-3, lies 19 meV per atom below the crystal."]}, "run_times": {"this_property": ["Our DFT code, r²SCAN single point (40 atoms, 3×3×3 k-mesh): 15 s on 4 vCPUs (Intel Xeon Platinum 8259CL).", "Our DFT code, HSE06 single point with band energies (40 atoms, 3×3×3 k-mesh, bands at 2 k-points): 2.5 min on 16 vCPUs (AMD EPYC).", "Our DFT code, r²SCAN single point with band energies (40 atoms, 32 k-points, bands at 4 k-points): 28 s on 4 vCPUs (AMD EPYC).", "Our DFT code, r²SCAN DFPT Γ-point phonons, permittivity and Born charges with their ground state (40 atoms, 32 k-points, 32-point k-mesh for the density and further k-points of its own for the field's response): 2.5 min on 16 vCPUs (AMD EPYC).", "pydefect, finite-size charge corrections, 20 runs: 1 to 3 s each on 4 vCPUs (AMD EPYC), summing to 48 s.", "Its runs, timed or not, include those on the perfect crystal, and the semilocal search for the defect's structures."]}}